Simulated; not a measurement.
{"formula": "Cs2MnI4", "space_group": "P2_1/m", "property": "effective masses", "method": {"name": "r²SCAN+U+rVV10 without spin–orbit coupling or phonons, as the bare bands' conductivity masses, averaged over each edge's carriers at 300 K", "program": "The DFT code and BoltzTraP2 26.3.1"}, "notes": ["A carrier's mass is the harmonic mean over directions.", "The distance to the next band is the least at one k-point, among the states within 0.1 eV of the edge.", "The masses are averaged over magnetic domains.", "Spin–orbit coupling on its heavy atoms can change the masses markedly.", "The moments are held in their order, which a real crystal may have lost at 300 K. Another order, even of nearly the same energy, can halve or double a heavy mass.", "Values are capped at 50 mₑ. A heavier mass is only rough, and the interpolation's noise can make it far too light.", "These masses can depend strongly on the U, and with the same U two codes differed by a quarter in one of our tests. Real carriers in such a crystal may hop as small polarons, which are left out.", "The remaining notes are on the crystal's structure and ground state.", "In our tests on five chlorides and bromides, the gap in r²SCAN with a U was up to 1.5 eV too narrow.", "With spin–orbit coupling a gap in r²SCAN+U+rVV10 is usually too narrow, so it needn't be nearer the real one than the gap without.", "r²SCAN+U+rVV10 can choose the wrong magnetic order, or give one to a crystal that really has none."], "caution": "Some of these results are doubtful; see the notes after them.", "values": {"electron_mass_mₑ": 15, "electron_masses_by_direction_mₑ": {"along b": 10, "along a": 11, "normal to the ab plane": "over 50"}, "electron_density_of_states_mass_mₑ": 8.0, "effective_density_of_conduction_states_at_300_K_per_cm3": 5.7e+20, "distance_to_the_next_conduction_band_of_its_spin_eV": 0.0, "hole_mass_mₑ": 1.5, "hole_masses_by_direction_mₑ": {"along b": 0.55, "at 9° from a": 8.5, "at 9° from the normal to the ab plane": 18}, "hole_density_of_states_mass_mₑ": 3.0, "effective_density_of_valence_states_at_300_K_per_cm3": 1.3e+20, "distance_to_the_next_valence_band_of_its_spin_eV": 0.01}, "structure": {"cell": {"a": 7.73, "b": 8.198, "c": 10.942, "beta": 110.39}, "sites": [["Cs", "2e", 0.1847, 0.25, 0.4049], ["Cs", "2e", 0.3069, 0.25, 0.9675], ["Mn", "2e", 0.6853, 0.25, 0.778], ["I", "2e", 0.854, 0.25, 0.0436], ["I", "2e", 0.9167, 0.25, 0.6425], ["I", "4f", 0.4568, 0.5096, 0.7128]], "relaxed_in": "r²SCAN+U+rVV10 (U = 1.7 eV on Mn)", "starting_structure": "a calculated one, made by putting other elements into a structure from the Materials Project or the Crystallography Open Database and relaxing it with the learned potential PET-OMat"}, "ground_state": {"method": "r²SCAN+U+rVV10", "program": "dft", "energy_above_hull_meV_per_atom": 5, "magnetic_order": "antiferromagnetic"}, "notes_on_the_results": {"notes": ["Electrons: 10.4 mₑ along b, 11.2 along a and 100 normal to the ab plane, with a harmonic mean of 15.4. Their density-of-states mass, with all bands and valleys, is 8.02 mₑ. At the edge's own wavevector, the next band of its spin lies 0.10 eV higher. Among the states within 0.1 eV of the edge, that vertical distance falls to zero.", "HSE06 puts a band edge in another valley, so the masses may differ from these.", "The magnetic cell is twice as large as the crystal's primitive cell. That folds the bands, so the next band can be the same one, brought from another wavevector.", "The remaining notes are on the crystal's structure and ground state.", "The ground state's band edges weren't searched for again with spin–orbit coupling, so its gap with that may be too wide."], "on_the_method": {"known_error": "We have no test on magnets or on bands as narrow as its electrons', whose masses depend strongly on the functional and the U, and whose real carriers often hop as small polarons."}}, "run_times": {"this_property": ["r²SCAN+U+rVV10 single point with band energies, 7 runs (28 atoms, 36 k-points, spin-polarised): from 2.3 min (bands at 207 k-points) to 7.7 min (bands at 160 k-points) on 16 vCPUs, summing to 40 min.", "BoltzTraP2, band interpolation and Boltzmann transport (28 atoms, 36 bands, 454 irreducible k-points): 4 s on 4 vCPUs (AMD EPYC).", "Together these used 11 vCPU-hours."]}}